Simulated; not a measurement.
{"formula": "Sr2CuZnGa2", "space_group": "Ibam", "property": "orbital make-up of the electronic states", "method": {"name": "r²SCAN, with Löwdin's projections of the states", "program": "our DFT code", "known_error": "In our tests on 61 crystals, our DFT code and VASP agreed within 0.05 eV on a centre and 1 point on a share nine times in ten, but another choice of orbitals often changes a share by 10 to 60% of itself, and typically moves a centre by 0.1 eV, or by 0.3 for an early metal's d and 0.7 for a metal's p."}, "notes": ["Our DFT code projects the states on free atoms' orbitals, made orthogonal by Löwdin's method, and our own script averages over energy, so counts and shares are approximate.", "A shell's centre is the mean energy of the middle 80% of its filled states, over all its element's atoms, and its marks are the means around their 10% and 90% points. Its count includes its share of the bonds, so a formally empty shell has one too.", "In our tests against measurement (in arXiv:1505.05245 and arXiv:2007.11150), r²SCAN put the d states of Zn and Cd 1.6 to 3.2 eV too high.", "Energies are from the Fermi level, and states are counted down to −12 eV, or −17 for Zn 3d, Ga 4s and Ga 4p. A shell may have gaps between its marks, so its centre is a mean and needn't be a level. Weight in a distant band can pull a mark far out, and the centre too.", "Densities of states are of both spins, and are converged to about 5%, except beside narrow peaks and in dips. Those at the Fermi level are averaged over about 0.1 eV, so beside a steep edge they take in its tail.", "The rest of the states lies in shells that aren't named, such as most elements' outer s, or in no orbital, as between the atoms. Most metals' empty p shells aren't projected on, so their neighbours' counts and shares take in part of that weight.", "The empty d shell of Sr is projected on for the shares, and not for the counts.", "The d shell of Sr is wide enough to take in part of the neighbours' states, so its weight at the Fermi level can be too high."], "values": {"filled_shells": {"Cu 3d": {"electrons_per_atom": 9.7, "centre_eV": -3.03, "lower_mark_eV": -3.6, "upper_mark_eV": -2.3}, "Zn 3d": {"electrons_per_atom": 10.0, "centre_eV": -7.4, "lower_mark_eV": -7.7, "upper_mark_eV": -7.0}, "Ga 4s": {"electrons_per_atom": 1.6, "centre_eV": -6.07, "lower_mark_eV": -8.1, "upper_mark_eV": -2.3}, "Ga 4p": {"electrons_per_atom": 3.2, "centre_eV": -1.78, "lower_mark_eV": -4.6, "upper_mark_eV": -0.3}}, "states_at_the_fermi_level_per_eV_per_atom": 0.52, "mean_states_per_eV_per_atom_in_ranges_from_the_fermi_level": {"−1.5 to 0 eV": 0.5, "−0.3 to 0 eV": 0.54, "0 to 0.3 eV": 0.5, "0 to 1.5 eV": 0.44}, "shares_at_the_fermi_level_percent": {"Ga 4p": 49, "Sr 4d": 35, "Cu 3d": 5, "Ga 4s": 2, "Zn 3d": 1, "the rest": 9}, "states_at_the_fermi_level_per_eV_per_atom_of_its_element": {"Sr 4d": 0.55, "Cu 3d": 0.15, "Zn 3d": 0.017, "Ga 4s": 0.031, "Ga 4p": 0.76}}, "structure": {"cell": {"a": 6.279, "b": 14.518, "c": 6.272}, "sites": [["Sr", "8j", 0.2482, 0.3393, 0], ["Cu", "4a", 0, 0, 0.25], ["Zn", "4b", 0.5, 0, 0.25], ["Ga", "8j", 0.2397, 0.0908, 0]], "relaxed_in": "r²SCAN", "starting_structure": "a calculated one from the Alexandria database"}, "ground_state": {"method": "r²SCAN", "program": "our DFT code", "energy_above_hull_meV_per_atom": 47, "magnetic_order": "none"}, "notes_on_the_results": {"notes": ["Within 1.5 eV of the Fermi level the density of states, per eV and atom and averaged over about 0.1 eV, is highest (0.72) at −0.45 eV. It stays above half of that from −1.18 to +0.78 eV. Within 1.5 eV of the Fermi level it is lowest (0.29) at −1.40 eV."]}, "run_times": {"this_property": ["Our DFT code, r²SCAN single point with density of states, 2 runs (12 atoms, 6×6×6 k-mesh, 12×12×12 k-mesh for the density of states): 41 to 51 s each on 16 vCPUs (AMD EPYC).", "Of these, the runs added for the analysis of the shells (methods run: r²SCAN) used 14 vCPU-minutes.", "Of these, the runs added for the analysis of the Fermi level (methods run: r²SCAN) used 11 vCPU-minutes.", "A calculation may also rest on runs that weren't added for it."]}}